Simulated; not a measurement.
{"formula": "CuPuSnS3", "space_group": "P2_1/m", "property": "Bader charges", "method": {"name": "r²SCAN, with Bader's analysis of the density", "program": "our DFT code", "known_error": "In our tests on over 100 crystals, our DFT code's and VASP's mean charges of an element differed by 0.01 e in the median, and by about 0.3 e at most, in perchlorates, where our DFT code's match a calculation with all the electrons."}, "notes": ["A Bader charge is not an oxidation state: in a salt it's usually smaller, and in an alloy it also counts how the atoms share the space.", "Our own script averages the atoms' charges, and gives any maximum of the density on a bond between two like atoms of a non-metal or metalloid to those atoms.", "The values leave out spin–orbit coupling.", "The remaining notes are on the crystal's structure and ground state.", "A partly filled 5f shell has several states in r²SCAN, and a calculation can end in one that is up to 0.1 eV per atom above the lowest, with another gap and another ranking of the magnetic orders. An order of the 5f electrons can distort a crystal far more here than it really does: in our tests it strained a cubic one by 3.5%.", "r²SCAN puts the filled 5f levels of plutonium too high and the empty ones too low, so the real gap may be much wider than r²SCAN's.", "With spin–orbit coupling a gap in r²SCAN is usually too narrow, so it needn't be nearer the real one than the gap without.", "r²SCAN can choose the wrong magnetic order, or give one to a crystal that really has none."], "caution": "The crystal's structure or ground state is in some doubt; see the notes after the results.", "structure": {"cell": {"a": 4.087, "b": 10.574, "c": 6.688, "beta": 107.07}, "sites": [["Cu", "2e", 0.4703, 0.25, 0.9514], ["Pu", "2a", 0, 0, 0], ["Sn", "2e", 0.5942, 0.25, 0.5132], ["S", "2e", 0.0757, 0.25, 0.1482], ["S", "4f", 0.3707, 0.0755, 0.7292]], "relaxed_in": "r²SCAN", "starting_structure": "a calculated one from the Alexandria database"}, "values": {"mean_charges_e": {"Cu": 0.43, "Pu": 1.79, "Sn": 1.08, "S": -1.1}, "mean_basin_volumes_Å3": {"Cu": 13.2, "Pu": 20.1, "Sn": 24.8, "S": 26.7}}, "ground_state": {"method": "r²SCAN", "program": "our DFT code", "energy_above_hull_meV_per_atom": 48, "magnetic_order": "ferromagnetic", "kind_of_order_is_decided_in_this_method": false}, "notes_on_the_results": {"notes": ["The remaining notes are on the crystal's structure and ground state.", "The crystal's relaxation began in space group Cmcm with 12 atoms in the primitive cell, and didn't keep that symmetry.", "The ground state's moments on plutonium are the spins alone, without the orbital moments that spin–orbit coupling brings. The real moments on plutonium, and their order, may be quite different, or they may vanish.", "The magnetic order is undecided, since an order that lay near or below parallel spins in rougher runs has no final run on this structure."]}, "run_times": {"this_property": ["Our DFT code, r²SCAN single point with Bader charges (24 atoms, 96 k-points, spin-polarised): 6.0 min on 16 vCPUs (Intel Xeon)."]}}